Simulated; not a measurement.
{"series": "The ions of Ru(allyl)2(CO)ₙ, in the gas", "what_changes": "the number of CO ligands, n", "about": "These values are gathered from the members' own records, and the series may have further members that aren't given here. A pair of members is compared in the methods that have both. The methods disagree on it if two put it in opposite orders, each by more than any stated margin, and it's otherwise too close to tell if one is within that margin. Signs are counted likewise. A percentage is null where the mean size is within the margin. Agreement between methods doesn't show that they're right.", "quantities": [{"quantity": "the vertical ionisation energy, in eV", "methods_and_checks": ["Single points in PySCF, in a triple-zeta basis with diffuse functions (quadruple zeta for CCSD(T)), on ωB97X-D3(BJ) structures, with a shared spin–orbit shift and, unless the value is vertical, zero-point energy. A member may never have been made. The check that follows covers only the members that are marked as within it. On 24 measured vertical ionisation energies of transition metals' compounds (d⁰ and d¹⁰ halides and oxides, metallocenes and two carbonyls), ωB97M-V is off by a mean of 0.22 eV (2.3%), which passes the limit of 5% that was set beforehand, as do its trends."], "members": [{"member": "Ru(allyl)2", "note": "The triplet of Ru(allyl)2 lies too close to its singlet to be sure of its spin.", "ωB97M-V": 6.97, "PBE0-D3(BJ)": 6.92, "r²SCAN-D4": 6.95, "B2GP-PLYP-D3(BJ)": 7.08, "CCSD(T)": 7.12}, {"member": "Ru(allyl)2(CO)", "ωB97M-V": 7.81, "PBE0-D3(BJ)": 7.69, "r²SCAN-D4": 7.6, "B2GP-PLYP-D3(BJ)": 7.89}, {"member": "Ru(allyl)2(CO)2", "ωB97M-V": 8.25, "PBE0-D3(BJ)": 8.25, "r²SCAN-D4": 8.28, "B2GP-PLYP-D3(BJ)": 8.44}], "agreement": {"margin": 0.05, "all methods": {"on_each_member's_sign": {"agree": 3, "disagree": 0}, "on_each_pair's_order": {"agree": 3, "disagree": 0}}, "PBE0-D3(BJ) against ωB97M-V": {"on_each_member's_sign": {"agree": 3, "disagree": 0}, "on_each_pair's_order": {"agree": 3, "disagree": 0}, "mean_difference": -0.0567, "mean_absolute_difference_as_percent_of_the_mean_size": 0.7, "mean_absolute_difference_in_changes_between_members_as_percent_of_their_mean_size": 9.4}, "r²SCAN-D4 against ωB97M-V": {"on_each_member's_sign": {"agree": 3, "disagree": 0}, "on_each_pair's_order": {"agree": 3, "disagree": 0}, "mean_difference": -0.0667, "mean_absolute_difference_as_percent_of_the_mean_size": 1.1, "mean_absolute_difference_in_changes_between_members_as_percent_of_their_mean_size": 18.7}, "B2GP-PLYP-D3(BJ) against ωB97M-V": {"on_each_member's_sign": {"agree": 3, "disagree": 0}, "on_each_pair's_order": {"agree": 3, "disagree": 0}, "mean_difference": 0.127, "mean_absolute_difference_as_percent_of_the_mean_size": 1.7, "mean_absolute_difference_in_changes_between_members_as_percent_of_their_mean_size": 8.6}}}, {"quantity": "the adiabatic ionisation energy, in eV", "methods_and_checks": ["Single points in PySCF, in a triple-zeta basis with diffuse functions (quadruple zeta for CCSD(T)), on ωB97X-D3(BJ) structures, with a shared spin–orbit shift and, unless the value is vertical, zero-point energy. A member may never have been made. Each ion has the lowest form that any start reached. Other isomers weren't searched for, and may lie lower. The check that follows covers only the members that are marked as within it. On 23 measured adiabatic ionisation energies of transition metals' compounds (small oxides, carbonyls, Cp compounds and three monofluorides), ωB97M-V is off by a mean of 0.22 eV (2.9%), which passes the limit of 5% that was set beforehand, as do its trends."], "members": [{"member": "Ru(allyl)2", "note": "The triplet of Ru(allyl)2 lies too close to its singlet to be sure of its spin.", "ωB97M-V": 6.47, "PBE0-D3(BJ)": 6.48, "r²SCAN-D4": 6.52, "B2GP-PLYP-D3(BJ)": 6.61, "CCSD(T)": 6.65}, {"member": "Ru(allyl)2(CO)", "ωB97M-V": 6.76, "PBE0-D3(BJ)": 6.86, "r²SCAN-D4": 7.01, "B2GP-PLYP-D3(BJ)": 7.0}, {"member": "Ru(allyl)2(CO)2", "ωB97M-V": 7.52, "PBE0-D3(BJ)": 7.57, "r²SCAN-D4": 7.57, "B2GP-PLYP-D3(BJ)": 7.68}], "agreement": {"margin": 0.05, "all methods": {"on_each_member's_sign": {"agree": 3, "disagree": 0}, "on_each_pair's_order": {"agree": 3, "disagree": 0}}, "PBE0-D3(BJ) against ωB97M-V": {"on_each_member's_sign": {"agree": 3, "disagree": 0}, "on_each_pair's_order": {"agree": 3, "disagree": 0}, "mean_difference": 0.0533, "mean_absolute_difference_as_percent_of_the_mean_size": 0.8, "mean_absolute_difference_in_changes_between_members_as_percent_of_their_mean_size": 8.6}, "r²SCAN-D4 against ωB97M-V": {"on_each_member's_sign": {"agree": 3, "disagree": 0}, "on_each_pair's_order": {"agree": 3, "disagree": 0}, "mean_difference": 0.117, "mean_absolute_difference_as_percent_of_the_mean_size": 1.7, "mean_absolute_difference_in_changes_between_members_as_percent_of_their_mean_size": 19.0}, "B2GP-PLYP-D3(BJ) against ωB97M-V": {"on_each_member's_sign": {"agree": 3, "disagree": 0}, "on_each_pair's_order": {"agree": 3, "disagree": 0}, "mean_difference": 0.18, "mean_absolute_difference_as_percent_of_the_mean_size": 2.6, "mean_absolute_difference_in_changes_between_members_as_percent_of_their_mean_size": 9.5}}}, {"quantity": "the adiabatic electron affinity, in eV", "methods_and_checks": ["Single points in PySCF, in a triple-zeta basis with diffuse functions (quadruple zeta for CCSD(T)), on ωB97X-D3(BJ) structures, with a shared spin–orbit shift and, unless the value is vertical, zero-point energy. A member may never have been made. Each ion has the lowest form that any start reached. Other isomers weren't searched for, and may lie lower. The check that follows covers only the members that are marked as within it. On 36 measured adiabatic electron affinities of transition metals' compounds (mostly oxides and carbonyls, with only two halides), ωB97M-V is off by a mean of 0.20 eV (9.8%), which passes the limit of 12% that was set beforehand, as do its trends."], "members": [{"member": "Ru(allyl)2", "note": "The triplet of Ru(allyl)2 lies too close to its singlet to be sure of its spin.", "ωB97M-V": 1.12, "PBE0-D3(BJ)": 1.1, "r²SCAN-D4": 1.15, "B2GP-PLYP-D3(BJ)": 1.17, "CCSD(T)": 1.17}, {"member": "Ru(allyl)2(CO)", "ωB97M-V": 0.8, "PBE0-D3(BJ)": 0.8, "r²SCAN-D4": 0.84, "B2GP-PLYP-D3(BJ)": 0.93}, {"member": "Ru(allyl)2(CO)2", "note": "Ru(allyl)2(CO)2⁻ has 1 stretched or broken Ru–C bond (3.66 Å). So this value isn't comparable with an intact ion's.", "ωB97M-V": 0.21, "PBE0-D3(BJ)": 0.37, "r²SCAN-D4": 0.56, "B2GP-PLYP-D3(BJ)": 0.29}], "agreement": {"margin": 0.05, "all methods": {"on_each_member's_sign": {"agree": 3, "disagree": 0}, "on_each_pair's_order": {"agree": 3, "disagree": 0}}, "PBE0-D3(BJ) against ωB97M-V": {"on_each_member's_sign": {"agree": 3, "disagree": 0}, "on_each_pair's_order": {"agree": 3, "disagree": 0}, "mean_difference": 0.0467, "mean_absolute_difference_as_percent_of_the_mean_size": 8.5, "mean_absolute_difference_in_changes_between_members_as_percent_of_their_mean_size": 19.8}, "r²SCAN-D4 against ωB97M-V": {"on_each_member's_sign": {"agree": 3, "disagree": 0}, "on_each_pair's_order": {"agree": 3, "disagree": 0}, "mean_difference": 0.14, "mean_absolute_difference_as_percent_of_the_mean_size": 19.7, "mean_absolute_difference_in_changes_between_members_as_percent_of_their_mean_size": 35.2}, "B2GP-PLYP-D3(BJ) against ωB97M-V": {"on_each_member's_sign": {"agree": 3, "disagree": 0}, "on_each_pair's_order": {"agree": 3, "disagree": 0}, "mean_difference": 0.0867, "mean_absolute_difference_as_percent_of_the_mean_size": 12.2, "mean_absolute_difference_in_changes_between_members_as_percent_of_their_mean_size": 8.8}}}, {"quantity": "the peak of the total cross section for ionisation by electrons, in Å²", "methods_and_checks": ["The binary-encounter-Bethe (BEB) model, on PySCF's Hartree–Fock orbitals with its threshold moved to DFT's ionisation energy, or on G₀W₀'s levels from ωB97X-D3(BJ). Both have core potentials beyond Ne. On 1 measured peak cross section of a transition metal's compound, BEB on Hartree–Fock's levels is off by 0.30 Å² (2.0%), but that is too few to judge."], "members": [{"member": "Ru(allyl)2", "note": "The triplet of Ru(allyl)2 lies too close to its singlet to be sure of its spin.", "BEB on Hartree–Fock's levels": 21.5, "BEB on G₀W₀'s levels": 25.0}, {"member": "Ru(allyl)2(CO)", "BEB on Hartree–Fock's levels": 22.1, "BEB on G₀W₀'s levels": 26.2}, {"member": "Ru(allyl)2(CO)2", "BEB on Hartree–Fock's levels": 24.9, "BEB on G₀W₀'s levels": 29.0}], "agreement": {"BEB on G₀W₀'s levels against BEB on Hartree–Fock's levels": {"on_each_member's_sign": {"agree": 3, "disagree": 0}, "on_each_pair's_order": {"agree": 3, "disagree": 0}, "mean_difference": 3.9, "mean_absolute_difference_as_percent_of_the_mean_size": 17.1, "mean_absolute_difference_in_changes_between_members_as_percent_of_their_mean_size": 17.6}}}, {"quantity": "the mean static electronic polarisability, in Å³", "methods_and_checks": ["ωB97M-V without its VV10 term, in PySCF, with all electrons in x2c-TZVPPall and diffuse functions. The polarisability is the electronic part alone, from the dipole in small static fields. The check that follows covers only the members that are marked as within it. On 16 measured polarisabilities (of hydrides, halides, three metallocenes and OsO4), ωB97M-V is off by a mean of 0.31 Å³ (3.6%), which passes the limit of 6% that was set beforehand, as do its trends."], "members": [{"member": "Ru(allyl)2", "note": "The triplet of Ru(allyl)2 lies too close to its singlet to be sure of its spin.", "ωB97M-V": 16.3}, {"member": "Ru(allyl)2(CO)", "ωB97M-V": 18.1}, {"member": "Ru(allyl)2(CO)2", "ωB97M-V": 20.1}]}]}